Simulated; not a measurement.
{"formula": "FrNiBr3", "space_group": "P6_3/mmc", "property": "Bader charges", "method": {"name": "r²SCAN+U+rVV10 (U = 2.4 eV on Ni), with Bader's analysis of the density", "program": "our DFT code", "known_error": "In our tests on over 100 crystals, our DFT code's and VASP's mean charges of an element differed by 0.01 e in the median, and by about 0.3 e at most, in perchlorates, where our DFT code's match a calculation with all the electrons."}, "notes": ["A Bader charge is not an oxidation state: in a salt it's usually smaller, and in an alloy it also counts how the atoms share the space.", "Our own script averages the atoms' charges, and gives any maximum of the density on a bond between two like atoms of a non-metal or metalloid to those atoms.", "The values leave out spin–orbit coupling.", "The remaining notes are on the crystal's structure and ground state.", "Nearly all the compounds of Fr from which the hull is built are copies of like elements' compounds, so a missing competing phase is likelier than usual.", "In our tests on five chlorides and bromides, the gap in r²SCAN with a U was up to 1.5 eV too narrow.", "With spin–orbit coupling a gap in r²SCAN+U+rVV10 is usually too narrow, so it needn't be nearer the real one than the gap without.", "r²SCAN+U+rVV10 can choose the wrong magnetic order, or give one to a crystal that really has none."], "values": {"mean_charges_e": {"Fr": 0.87, "Ni": 1.02, "Br": -0.63}, "mean_basin_volumes_Å3": {"Fr": 41.1, "Ni": 11.0, "Br": 34.1}}, "structure": {"cell": {"a": 7.554, "c": 6.245}, "sites": [["Fr", "2c", "1/3", "2/3", 0.25], ["Ni", "2a", 0, 0, 0], ["Br", "6h", 0.8442, 0.6884, 0.25]], "relaxed_in": "r²SCAN+U+rVV10 (U = 2.4 eV on Ni)", "starting_structure": "a guess, made by putting other elements into another crystal's structure, with its cell estimated from like compounds, by learned potentials and a fit to DFT's volumes"}, "ground_state": {"method": "r²SCAN+U+rVV10", "program": "our DFT code", "energy_above_hull_meV_per_atom": 0, "magnetic_order": "antiferromagnetic"}, "run_times": {"this_property": ["Our DFT code, r²SCAN+U+rVV10 single point with Bader charges (20 atoms, 108 k-points, spin-polarised): 96 s on 16 vCPUs (Intel Xeon)."]}}